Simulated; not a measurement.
{"formula": "ScTi3Ni4", "space_group": "R-3m", "property": "relaxed structure and formation energy", "method": {"name": "r²SCAN", "program": "dft", "known_error": "On magnetic metals in our tests, it missed measured formation enthalpies by 0.08 eV per atom and volumes by 2% on average. Its competing phases and elements may have used any of our builds. Put on one zero, their energies agreed within 0.13 meV per atom in nine of ten, but about one magnetic run in fifty ended in another state."}, "notes": ["A learned potential took the relaxation's first steps, and DFT finished it. No distortion of lower symmetry was looked for, except any that an order of spins or orbitals brings, so the crystal may be unstable against one.", "The hull is built from a list of measured and predicted phases of these elements, in the same method. Most of those were relaxed by a learned potential and then loosely by DFT, which in a few left the potential's cell as it was.", "In our tests the cohesive energies of 22 transition metals missed by 0.4 eV per atom on average, and a compound carries its elements' errors in proportion.", "The states at the Fermi level are averaged over about 0.1 eV.", "A label such as Ti1 counts that element's sites, in the structure's order.", "The formation energy is relative to hcp Sc (ferromagnetic in r²SCAN, unlike the real metal; the moments lower that metal by about 40 meV per Sc atom), ω-Ti (lower in r²SCAN than its usual form) and ferromagnetic fcc Ni.", "Our list of phases has no other structure of this formula, so none was compared."], "caution": "Some of these results are doubtful; see the notes after them.", "values": {"formation_energy_eV_per_atom": -0.371, "energy_above_hull_meV_per_atom": 51, "cohesive_energy_eV_per_atom": 4.96, "band_gap_eV": 0.0, "states_at_fermi_level_per_eV_per_atom": 0.7, "unenhanced_sommerfeld_coefficient_mJ_per_K2_per_mol_of_atoms": 1.66, "density_g_per_cm3": 6.22, "volume_Å3_per_atom": 14.13, "magnetic_order": "ferromagnetic", "kind_of_order_is_decided_in_this_method": false, "net_moment_μB_per_formula_unit": 1.15, "dimensions_of_bonding": 3, "is_polar": false, "nearest_neighbours_Å": {"Ti–Ni": 2.36, "Sc–Ni": 2.77}, "neighbours": {"Sc": "8 Ni (6 at 2.77 and 2 at 2.90 Å) and 6 Ti at 3.05 Å", "Ti1": "8 Ni (2 at 2.36 and 6 at 2.55 Å) and 6 Ti at 3.05 Å", "Ti2": "8 Ni (7 at 2.48 to 2.65 and 1 at 3.18 Å), 3 Ti at 3.05 Å and 3 Sc at 3.05 Å", "Ni1": "7 Ti (3 at 2.55, 1 at 2.63 and 3 at 2.65 Å), 6 Ni (3 at 2.89 and 3 at 2.90 Å) and 1 Sc at 2.90 Å", "Ni2": "5 Ti (1 at 2.36, 3 at 2.48 and 1 at 3.18 Å), 3 Sc at 2.77 Å and 3 Ni at 2.89 Å"}, "lowest_mixture_of_other_formulas": [{"formula": "TiNi", "space_group": "Cmcm", "share_of_atoms": 0.625, "formation_energy_eV_per_atom": -0.4, "structure_is_from": "the Materials Project"}, {"formula": "Sc2TiNi3", "space_group": "Immm", "share_of_atoms": 0.375, "formation_energy_eV_per_atom": -0.458, "structure_is_by_analogy": true}], "energy_above_that_mixture_meV_per_atom": 51}, "structure": {"cell": {"a": 4.207, "c": 22.13}, "sites": [["Sc", "3a", 0, 0, 0], ["Ti", "3b", 0, 0, 0.5], ["Ti", "6c", 0, 0, 0.2498], ["Ni", "6c", 0, 0, 0.1309], ["Ni", "6c", 0, 0, 0.3935]], "relaxed_in": "r²SCAN", "before_relaxation": {"source": "a calculated one from the Alexandria database", "space_group": "R-3m", "cell": {"a": 4.262, "c": 21.874}, "sites": [["Sc", "3a", 0, 0, 0], ["Ti", "3b", 0, 0, 0.5], ["Ti", "6c", 0, 0, 0.2492], ["Ni", "6c", 0, 0, 0.1309], ["Ni", "6c", 0, 0, 0.3899]]}}, "notes_on_the_results": {"notes": ["The magnetic order is undecided, since the lowest states are too close to rank with confidence. DFT often gives a metal weak moments that the real one lacks, so this one's may not be real."]}, "run_times": {"relaxation_and_ground_state": ["The learned potential PET-OMat, first guess at the structure, which DFT may not use (8 atoms): 9 s on 4 vCPUs (AMD EPYC).", "r²SCAN single point, 13 runs: from 6 s (8 atoms, 108 k-points, spin-polarised) to 69 s (16 atoms, 169 k-points, spin-polarised, light settings) on 4 vCPUs (AMD EPYC), summing to 5.7 min.", "r²SCAN single point, 10 runs (spin-polarised): from 11 s (8 atoms, 864 k-points) to 36 s (16 atoms, 196 k-points, light settings) on 16 vCPUs (AMD EPYC), summing to 4.0 min.", "r²SCAN relaxation, 2 runs (spin-polarised, 5 steps): 17 s (8 atoms, 392 k-points) and 44 s (16 atoms, 432 k-points) on 16 vCPUs (AMD EPYC).", "r²SCAN single point with band energies (8 atoms, 864 k-points, bands at 213 k-points, spin-polarised): 21 s on 16 vCPUs (AMD EPYC).", "Together these used 1.8 vCPU-hours."]}}